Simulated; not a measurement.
{"series": "Core levels after adsorption of O3 on bare Cu", "what_changes": "the face", "about": "These values are gathered from the members' own records, and the series may have further members that aren't given here. A pair of members is compared in the methods that have both. The methods disagree on it if two put it in opposite orders, each by more than any stated margin, and it's otherwise too close to tell if one is within that margin. Signs are counted likewise. A percentage is null where the mean size is within the margin. Agreement between methods doesn't show that they're right.", "quantities": [{"quantity": "O 1s binding energy from the Fermi level, in eV", "methods_and_checks": ["Plane-wave PAW DFT in VASP 6.6.1, as the difference of total energies with and without a core hole, corrected on a surface for the hole's periodic images. Each functional takes the same structure, which r²SCAN+rVV10 in our DFT code relaxed, mostly from a learned potential's proposal. Each element's binding energies are tied to one measured line, so the functionals' agreement on their size shows little, and it's their changes between members that test them. The runs have a frozen core, and on our test molecules r²SCAN's 2p shifts of Al, Si, P and S were on average 6 to 7% larger than all-electron PySCF's, by up to 0.6 eV, and some metals' were off by as large a share or more. A small shift whose initial- and final-state parts nearly cancel can be off by a larger one. A member with unlike atoms of an element gives the sort that its note names. Unless the quantity names an element, that atom can be of another element from one member to the next, as the one that binds comes first. Outside metals each face has its own zero, its vacuum level, so a change of binding energy between faces includes that of their potentials, and spectra wouldn't show it as it stands. Members can differ in their site and coverage, and their own records have the known errors."], "members": [{"member": "bare Cu(111)", "note": "1s of O in O3, bonded to O, and to 2 Cu of the surface", "r²SCAN": 530.72, "RPBE": 530.76, "PBEsol": 530.96}, {"member": "bare Cu(100)", "note": "1s of O in O3, bonded to O, and to 2 Cu of the surface", "r²SCAN": 530.86, "RPBE": 530.88, "PBEsol": 531.08}], "agreement": {"margin": 0.1, "all methods": {"on_each_member's_sign": {"agree": 2, "disagree": 0}, "on_each_pair's_order": {"agree": 1, "disagree": 0}}, "RPBE against r²SCAN": {"on_each_member's_sign": {"agree": 2, "disagree": 0}, "on_each_pair's_order": {"agree": 1, "disagree": 0}, "mean_difference": 0.03, "mean_absolute_difference_as_percent_of_the_mean_size": 0.0, "mean_absolute_difference_in_changes_between_members_as_percent_of_their_mean_size": 14.3}, "PBEsol against r²SCAN": {"on_each_member's_sign": {"agree": 2, "disagree": 0}, "on_each_pair's_order": {"agree": 1, "disagree": 0}, "mean_difference": 0.23, "mean_absolute_difference_as_percent_of_the_mean_size": 0.0, "mean_absolute_difference_in_changes_between_members_as_percent_of_their_mean_size": 14.3}}}, {"quantity": "shift from free O3's O bonded to O, in eV", "methods_and_checks": ["Plane-wave PAW DFT in VASP 6.6.1, as the difference of total energies with and without a core hole, corrected on a surface for the hole's periodic images. Each functional takes the same structure, which r²SCAN+rVV10 in our DFT code relaxed, mostly from a learned potential's proposal. Each element's binding energies are tied to one measured line, so the functionals' agreement on their size shows little, and it's their changes between members that test them. The runs have a frozen core, and on our test molecules r²SCAN's 2p shifts of Al, Si, P and S were on average 6 to 7% larger than all-electron PySCF's, by up to 0.6 eV, and some metals' were off by as large a share or more. A small shift whose initial- and final-state parts nearly cancel can be off by a larger one. A member with unlike atoms of an element gives the sort that its note names. Unless the quantity names an element, that atom can be of another element from one member to the next, as the one that binds comes first. Outside metals each face has its own zero, its vacuum level, so a change of binding energy between faces includes that of their potentials, and spectra wouldn't show it as it stands. Members can differ in their site and coverage, and their own records have the known errors."], "members": [{"member": "bare Cu(111)", "note": "1s of O in O3, bonded to O, and to 2 Cu of the surface; counted from free O3's O bonded to O", "r²SCAN": -6.18, "RPBE": -6.2, "PBEsol": -5.89}, {"member": "bare Cu(100)", "note": "1s of O in O3, bonded to O, and to 2 Cu of the surface; counted from free O3's O bonded to O", "r²SCAN": -6.31, "RPBE": -6.32, "PBEsol": -6.02}], "agreement": {"margin": 0.1, "all methods": {"on_each_member's_sign": {"agree": 2, "disagree": 0}, "on_each_pair's_order": {"agree": 1, "disagree": 0}}, "RPBE against r²SCAN": {"on_each_member's_sign": {"agree": 2, "disagree": 0}, "on_each_pair's_order": {"agree": 1, "disagree": 0}, "mean_difference": -0.015, "mean_absolute_difference_as_percent_of_the_mean_size": 0.2, "mean_absolute_difference_in_changes_between_members_as_percent_of_their_mean_size": 7.7}, "PBEsol against r²SCAN": {"on_each_member's_sign": {"agree": 2, "disagree": 0}, "on_each_pair's_order": {"agree": 1, "disagree": 0}, "mean_difference": 0.29, "mean_absolute_difference_as_percent_of_the_mean_size": 4.6, "mean_absolute_difference_in_changes_between_members_as_percent_of_their_mean_size": 0.0}}}, {"quantity": "shift from free O3's O bonded to 2 O, in eV", "methods_and_checks": ["Plane-wave PAW DFT in VASP 6.6.1, as the difference of total energies with and without a core hole, corrected on a surface for the hole's periodic images. Each functional takes the same structure, which r²SCAN+rVV10 in our DFT code relaxed, mostly from a learned potential's proposal. Each element's binding energies are tied to one measured line, so the functionals' agreement on their size shows little, and it's their changes between members that test them. The runs have a frozen core, and on our test molecules r²SCAN's 2p shifts of Al, Si, P and S were on average 6 to 7% larger than all-electron PySCF's, by up to 0.6 eV, and some metals' were off by as large a share or more. A small shift whose initial- and final-state parts nearly cancel can be off by a larger one. A member with unlike atoms of an element gives the sort that its note names. Unless the quantity names an element, that atom can be of another element from one member to the next, as the one that binds comes first. Outside metals each face has its own zero, its vacuum level, so a change of binding energy between faces includes that of their potentials, and spectra wouldn't show it as it stands. Members can differ in their site and coverage, and their own records have the known errors."], "members": [{"member": "bare Cu(111)", "note": "1s of O in O3, bonded to 2 O; counted from free O3's O bonded to 2 O", "r²SCAN": -10.23, "RPBE": -10.2, "PBEsol": -9.98}, {"member": "bare Cu(100)", "note": "1s of O in O3, bonded to 2 O; counted from free O3's O bonded to 2 O", "r²SCAN": -10.45, "RPBE": -10.41, "PBEsol": -10.2}], "agreement": {"margin": 0.1, "all methods": {"on_each_member's_sign": {"agree": 2, "disagree": 0}, "on_each_pair's_order": {"agree": 1, "disagree": 0}}, "RPBE against r²SCAN": {"on_each_member's_sign": {"agree": 2, "disagree": 0}, "on_each_pair's_order": {"agree": 1, "disagree": 0}, "mean_difference": 0.035, "mean_absolute_difference_as_percent_of_the_mean_size": 0.3, "mean_absolute_difference_in_changes_between_members_as_percent_of_their_mean_size": 4.5}, "PBEsol against r²SCAN": {"on_each_member's_sign": {"agree": 2, "disagree": 0}, "on_each_pair's_order": {"agree": 1, "disagree": 0}, "mean_difference": 0.25, "mean_absolute_difference_as_percent_of_the_mean_size": 2.4, "mean_absolute_difference_in_changes_between_members_as_percent_of_their_mean_size": 0.0}}}, {"quantity": "shift from the substrate's own line, of a surface atom that the species has changed, in eV", "methods_and_checks": ["Plane-wave PAW DFT in VASP 6.6.1, as the difference of total energies with and without a core hole, corrected on a surface for the hole's periodic images. Each functional takes the same structure, which r²SCAN+rVV10 in our DFT code relaxed, mostly from a learned potential's proposal. Each element's binding energies are tied to one measured line, so the functionals' agreement on their size shows little, and it's their changes between members that test them. The runs have a frozen core, and on our test molecules r²SCAN's 2p shifts of Al, Si, P and S were on average 6 to 7% larger than all-electron PySCF's, by up to 0.6 eV, and some metals' were off by as large a share or more. A small shift whose initial- and final-state parts nearly cancel can be off by a larger one. A member with unlike atoms of an element gives the sort that its note names. Unless the quantity names an element, that atom can be of another element from one member to the next, as the one that binds comes first. Outside metals each face has its own zero, its vacuum level, so a change of binding energy between faces includes that of their potentials, and spectra wouldn't show it as it stands. Members can differ in their site and coverage, and their own records have the known errors."], "members": [{"member": "bare Cu(111)", "note": "2p3/2 of surface Cu bonded to 9 Cu, and to O of the species", "r²SCAN": -0.42, "RPBE": -0.41, "PBEsol": -0.41}, {"member": "bare Cu(100)", "note": "2p3/2 of surface Cu bonded to 8 Cu, and to O of the species", "r²SCAN": -0.51, "RPBE": -0.49, "PBEsol": -0.48}], "agreement": {"margin": 0.1, "all methods": {"on_each_member's_sign": {"agree": 2, "disagree": 0}, "on_each_pair's_order": {"agree": 0, "disagree": 0, "too_close_to_tell": 1}}, "RPBE against r²SCAN": {"on_each_member's_sign": {"agree": 2, "disagree": 0}, "on_each_pair's_order": {"agree": 0, "disagree": 0, "too_close_to_tell": 1}, "mean_difference": 0.015, "mean_absolute_difference_as_percent_of_the_mean_size": 3.2, "mean_absolute_difference_in_changes_between_members_as_percent_of_their_mean_size": null}, "PBEsol against r²SCAN": {"on_each_member's_sign": {"agree": 2, "disagree": 0}, "on_each_pair's_order": {"agree": 0, "disagree": 0, "too_close_to_tell": 1}, "mean_difference": 0.02, "mean_absolute_difference_as_percent_of_the_mean_size": 4.3, "mean_absolute_difference_in_changes_between_members_as_percent_of_their_mean_size": null}}}]}